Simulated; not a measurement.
{"formula": "Sr4Rh2CuZn", "space_group": "P-6m2", "property": "plasma frequency and Fermi velocity", "method": {"name": "r²SCAN+rVV10", "program": "The DFT code and BoltzTraP2 26.3.1", "known_error": "In our tests on 28 metals, its plasma frequencies missed the measured ones by 13% in the median and were mostly too high, most of all in the magnets Fe and FeSn, at 1.7 and 2.6 times the measured."}, "notes": ["BoltzTraP2 interpolated the bands from 455 irreducible k-points. The sums over the Fermi surface are at 300 K, without spin–orbit coupling. The plasma frequency is Drude's, unscreened. All electrons are taken to have one mean free path λ, which isn't calculated. Correlations that make electrons heavier are left out."], "structure": {"cell": {"a": 4.279, "c": 15.794}, "sites": [["Sr", "2g", 0, 0, 0.3713], ["Sr", "2h", "1/3", "2/3", 0.1233], ["Rh", "1e", "2/3", "1/3", 0], ["Rh", "1f", "2/3", "1/3", 0.5], ["Cu", "1a", 0, 0, 0], ["Zn", "1d", "1/3", "2/3", 0.5]], "relaxed_in": "r²SCAN+rVV10", "starting_structure": "a calculated one from the Open Quantum Materials Database"}, "values": {"plasma_frequency_eV": 2.87, "rms_fermi_velocity_1e5_m_per_s": 3.75, "resistivity_times_mean_free_path_1e-16_ohm_m2": 26.6, "lowest_plasma_frequency_eV": 2.59, "highest_plasma_frequency_eV": 3.0, "resistivity_times_mean_free_path_along_best_axis_1e-16_ohm_m2": 23.0, "resistivity_times_mean_free_path_along_worst_axis_1e-16_ohm_m2": 38.6}, "ground_state": {"method": "r²SCAN+rVV10", "program": "dft", "energy_above_hull_meV_per_atom": 3, "magnetic_order": "none"}, "notes_on_the_results": {"notes": ["The plasma frequency is 3.00 eV in the ab plane and 2.59 along c, with a root mean square of 2.87. On their own k-mesh, these sums have 0.70 states per eV and atom at the Fermi level.", "The resistivity times λ is 23.0 × 10⁻¹⁶ Ω m² in the ab plane and 38.6 along c, with a harmonic mean of 26.6."]}, "run_times": {"this_property": ["r²SCAN+rVV10 single point with band energies (8 atoms, 243 k-points, bands at 32 k-points): 25 s on 4 vCPUs (AMD EPYC).", "r²SCAN+rVV10 single point with band energies, 6 runs (8 atoms, 243 k-points): from 15 s (bands at 81 k-points) to 28 s (bands at 455 k-points) on 16 vCPUs (AMD EPYC), summing to 2.1 min.", "BoltzTraP2, band interpolation and Boltzmann transport, 4 runs (8 atoms, 5 bands): from 3 s (32 irreducible k-points) to 5 s (455 irreducible k-points) on 4 vCPUs (Intel Xeon), summing to 15 s.", "Together these used 36 vCPU-minutes."]}}